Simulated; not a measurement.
{"material": "amorphous Sb₂₇As₂₂Sn₁₅Te₃₆", "nominal_atomic_percent": {"As": 22.0, "Sb": 27.0, "Sn": 15.0, "Te": 36.0}, "how_its_cells_were_made": "A learned potential (a NEP) cooled 6 melts of about 100 atoms (starting temperature 1200 K) at 0.7 to 2.1 K/ps, under 0.3 GPa, and another, PET-MAD, annealed them. VASP, in r²SCAN+rVV10 without spin, then relaxed each glass's atoms and volume at 0 K. The melts were cooled under a load, which was chosen to bring six trial glasses near their measured densities. So fast a quench leaves more disorder than a real glass has, and the composition may really crystallise or unmix.", "cell": "Number 2 of 6. One cell's values scatter about the glass's.", "atoms_in_the_cell": {"As": 22, "Sb": 28, "Sn": 15, "Te": 37}, "structure": {"method": "A learned potential's quench, last relaxed in r²SCAN+rVV10 by our DFT code.", "cubic_cell_side_angstrom": 14.838, "positions_angstrom": {"As": [[4.85, 12.87, 3.72], [2.73, 8.15, 9.24], [6.89, 1.8, 8.74], [3.92, 3.51, 14.2], [12.84, 7.1, 0.83], [7.47, 0.54, 10.78], [3.96, 1.3, 4.63], [4.5, 11.08, 5.38], [12.89, 6.47, 4.49], [1.35, 7.75, 5.47], [4.53, 13.98, 7.12], [3.86, 2.1, 2.31], [0.32, 7.97, 9.57], [3.37, 4.47, 10.29], [9.77, 8.39, 6.49], [2.64, 0.03, 1.63], [12.1, 4.61, 3.07], [6.62, 13.11, 8.14], [6.16, 13.34, 10.56], [9.8, 5.38, 3.0], [5.88, 14.65, 5.15], [2.67, 14.05, 3.95]], "Sb": [[8.36, 3.25, 2.31], [14.43, 8.88, 7.11], [5.84, 1.98, 0.5], [9.8, 0.01, 9.46], [7.28, 4.81, 12.08], [13.33, 8.06, 13.25], [12.4, 2.66, 4.88], [3.65, 7.33, 6.81], [10.12, 6.92, 0.74], [0.27, 1.29, 1.33], [6.41, 7.37, 11.13], [1.02, 3.72, 11.43], [10.81, 8.2, 4.05], [12.33, 5.69, 11.81], [5.04, 3.08, 11.83], [8.14, 4.12, 9.41], [3.64, 8.9, 14.31], [9.99, 12.33, 2.99], [13.16, 0.79, 12.47], [11.61, 13.46, 11.26], [8.01, 6.0, 5.73], [7.03, 10.09, 5.39], [13.56, 1.65, 8.47], [3.58, 6.87, 11.44], [9.06, 1.31, 13.39], [4.21, 1.43, 8.51], [10.74, 10.88, 6.93], [6.32, 10.43, 8.25]], "Sn": [[11.5, 9.73, 10.55], [14.32, 8.25, 2.87], [11.82, 13.25, 0.53], [0.1, 14.19, 5.67], [3.06, 11.0, 9.32], [13.81, 12.17, 9.12], [7.04, 11.9, 0.26], [7.29, 10.55, 12.44], [8.86, 1.58, 6.24], [13.63, 4.42, 0.51], [2.84, 9.5, 3.83], [11.91, 6.71, 7.42], [4.4, 5.13, 3.16], [0.53, 4.86, 5.83], [3.0, 12.9, 14.1]], "Te": [[3.41, 4.6, 6.29], [6.42, 6.03, 8.12], [1.04, 11.41, 2.64], [10.86, 9.68, 13.32], [4.46, 11.03, 1.21], [9.11, 11.0, 9.34], [10.78, 3.85, 6.96], [0.85, 5.72, 13.42], [10.4, 2.36, 10.98], [6.89, 3.37, 4.81], [12.58, 10.39, 4.05], [6.49, 5.11, 1.0], [11.5, 1.3, 0.11], [6.18, 7.43, 4.14], [0.75, 10.9, 11.09], [10.59, 4.7, 13.84], [3.71, 14.28, 10.48], [0.89, 11.44, 6.96], [8.81, 12.6, 5.65], [8.62, 10.09, 2.04], [10.31, 1.23, 3.67], [0.88, 10.39, 0.02], [2.08, 1.76, 13.44], [14.31, 13.46, 13.88], [7.94, 14.03, 1.88], [0.78, 3.8, 2.77], [10.43, 6.99, 10.12], [0.22, 14.71, 10.08], [13.63, 14.44, 3.12], [5.58, 14.36, 13.83], [9.58, 13.32, 13.17], [6.61, 8.14, 13.95], [4.38, 10.85, 12.09], [14.7, 5.42, 8.91], [0.95, 2.0, 6.77], [2.77, 7.3, 1.9], [12.25, 14.48, 6.95]]}}, "density": {"method": "The volume that VASP's r²SCAN+rVV10 gave after the learned potential's quench.", "known_error": "It was about 4% under the measured density in 32 chalcogenide glasses and films.", "g_per_cm3": 5.88}, "thermal_conductivity": {"method": "Calculated by the harmonic theory of Allen and Feldman, in r²SCAN+rVV10 without spin, by our plane-wave PAW DFT code. That relaxed the cell's atoms again at its volume, to 0.003 eV/Å, and found its force constants by perturbation theory, at 300 eV and Γ. They were interpolated to 4×4×4 wavevectors. The long-ranged forces of the Born charges are left out in this cell, where the filled and empty levels at that k-point, which may be a defect's, lie within 0.5 eV, and the levels there are smeared by 0.05 eV. A mode's diffusivity sums its couplings to the others by the heat flux, and we gave that sum's delta function a Gaussian's standard deviation of 0.29 meV, which is four spacings of the lower half of the modes. The modes have Bose–Einstein statistics, and the structure is frozen at every temperature. Anharmonicity, the long free paths of sound waves, any electrons' heat and a film's interfaces are left out.", "known_error": "It usually reads low, and it failed its check on changes. For about 35 chalcogenide glasses and films at room temperature, it gave a median of about 0.75 of the measured value, and 0.6 to 1.15 for eight in ten. Most bulk selenides read about 0.7, as did Ge₂Sb₂Te₅, the best-measured film, while one laboratory's films and two Te-rich glasses mostly read high. It followed the changes among bulk Ge–Ga–Se glasses, but among like tellurides it did worse than assuming none. Other temperatures are unchecked, and many such glasses soften or crystallise below 600 K.", "at_300_k_w_per_m_k": 0.157, "along_x_y_and_z_at_300_k_w_per_m_k": [0.154, 0.151, 0.166], "by_temperature_w_per_m_k": {"100 K": 0.148, "150 K": 0.153, "200 K": 0.155, "250 K": 0.156, "300 K": 0.157, "400 K": 0.157, "500 K": 0.158, "600 K": 0.158}}, "notes_on_the_results": {"remarks": ["3 of the 6 melts showed Bragg peaks at first, and ended amorphous only when cooled again, faster."]}, "run_times": ["r²SCAN+rVV10 relaxation, perturbation theory and Allen–Feldman sums in our DFT code (102 atoms): 3,019 s on 16 vCPUs (AMD EPYC)."]}